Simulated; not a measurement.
{"formula": "Fr2AgMoCl6", "space_group": "Fm-3m", "property": "magnetic ordering temperature, exchange couplings and magnons", "method": {"name": "r²SCAN+U+rVV10 (U = 2.7 eV on Mo) fit to collinear orders' energies, with a classical Monte Carlo", "program": "The DFT code and UppASD 6.0.2", "known_error": "On oxides and fluorides with a U it was mostly too low, and came within a quarter of the measured ordering temperature for 7 of 9 in our first test but only 1 of 11 in a second, where it gave 0.1 to 2 times the measured one, and it was far too high for a ferromagnetic iodide."}, "notes": ["These values belong to the calculated collinear order, which may well not be the real one, and another order would have others.", "The couplings are from the energies of collinear orders, with the relaxed crystal held. 8 runs were made, in cells of up to 40 atoms. The k-meshes have 32 to 64 points.", "The model leaves out anisotropy, which can hold a collinear order against a small gain.", "The Curie–Weiss temperature is much rougher than an ordering temperature, and can have the wrong sign where couplings compete.", "A coupling's neighbours are the number of such pairs that an atom of its first site has, on average.", "With the same couplings, quantum spins S would have mean-field and Curie–Weiss temperatures (S + 1)/S times as large as these classical ones.", "With a U the couplings and magnons may still be too strong. Classical spins order too low, which can hide that in the temperature.", "The values leave out spin–orbit coupling.", "The remaining notes are on the crystal's structure and ground state.", "Nearly all the compounds of Fr from which the hull is built are copies of like elements' compounds, so a missing competing phase is likelier than usual.", "r²SCAN+U+rVV10 can choose the wrong magnetic order, or give one to a crystal that really has none."], "caution": "Some of these results are doubtful; see the notes after them.", "values": {"neel_temperature_K": null, "mean_field_temperature_K": null, "curie_weiss_temperature_K": -15, "model_keeps_the_order": false, "magnon_bandwidth_meV": null, "mean_spins_with_what_they_induce_μB": {"Mo": 3.0}, "chief_couplings": [{"pair": "Mo–Mo", "distance_Å": 7.35, "neighbours": 12, "spins": "67% opposed", "J_meV": -0.31}, {"pair": "Mo–Mo", "distance_Å": 10.39, "neighbours": 6, "spins": "parallel", "J_meV": -0.03}]}, "structure": {"cell": {"a": 10.392}, "sites": [["Fr", "8c", 0.25, 0.25, 0.25], ["Ag", "4a", 0, 0, 0], ["Mo", "4b", 0.5, 0.5, 0.5], ["Cl", "24e", 0.261, 0, 0]], "relaxed_in": "r²SCAN+U+rVV10 (U = 2.7 eV on Mo)", "starting_structure": "a guess, made by putting other elements into another crystal's structure, with its cell estimated from like compounds, by learned potentials and a fit to DFT's volumes"}, "ground_state": {"method": "r²SCAN+U+rVV10", "program": "dft", "energy_above_hull_meV_per_atom": 0, "magnetic_order": "antiferromagnetic"}, "notes_on_the_results": {"notes": ["They are fitted to E = −Σ J e·e over pairs of unit vectors, so a positive J favours parallel spins. There are 2 couplings, out to 10.4 Å, which take in those of longer bonds. The fit misses the energies by 0.00 meV per spin, where those energies span 2.5 meV per spin.", "All of one atom's couplings add up to: Mo +1.07 meV. In such a sum each counts as positive where it favours this order. In the model, parallel spins lie 2.5 meV per spin above this order, with the structure held.", "Cooled in UppASD, the model ends in another collinear order, 0.05 meV per spin below this order. That gain is 9.2% of the cooled state's energy. In that state the Mo–Mo pairs at 7.35 Å that are opposed in this order have a mean cosine of −0.50, and the Mo–Mo pairs at 7.35 Å that are parallel in this order have a mean cosine of 0.00.", "In a classical Monte Carlo (UppASD) the cooled state orders at 1.7 K, against 4.6 K in mean field. Since that state isn't the collinear order that was calculated, neither of its temperatures is given as a value.", "The remaining notes are on the crystal's structure and ground state.", "The gap in r²SCAN+U+rVV10 may be too narrow, but a U on Mo or W can also open a gap in a crystal that is really a metal."]}, "run_times": {"this_property": ["r²SCAN+U+rVV10 single point, 4 runs (20 atoms, 64 k-points, spin-polarised): 85 s to 3.1 min each on 4 vCPUs (Intel Xeon), summing to 9.5 min.", "r²SCAN+U+rVV10 single point, 4 runs (40 atoms, spin-polarised): from 61 s (32 k-points) to 3.7 min (36 k-points) on 16 vCPUs (Intel Xeon), summing to 11 min.", "UppASD, classical Heisenberg Monte Carlo temperature scan with the model's ground state (2 spins and 18 couplings per cell, supercells of some thousands of spins): 43 s on 16 vCPUs (AMD EPYC).", "Together these used 3.7 vCPU-hours."]}}